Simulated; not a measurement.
{"material": "amorphous Si₇₉B₁₃Al₈ oxide", "family": "silicate glasses and oxynitrides", "design": {"base": "Si", "second": "Al", "second_percent": 8, "third": "B", "third_percent": 13, "fourth": null, "fourth_percent": 0, "nitrogen": 0}, "nominal_atomic_percent": {"Al": 2.76, "B": 4.49, "O": 65.46, "Si": 27.29}, "method": "One cell of this glass, which learned potentials quenched from the melt and DFT then relaxed. One cell's values scatter about the glass's. Springs kept the hot anions from pairing. So fast a quench leaves more disorder than a real glass has, and the composition may really crystallise or unmix. VASP then calculated the cells in r²SCAN+rVV10 at one k-point, without spin. A cell counts as relaxed if no force is over 0.15 eV/Å. A learned potential proposes how the ions follow a strain or a field, and directions in which it slides are pinned. That can leave one cell's modulus a fifth too high. The moduli are Voigt's averages, an upper bound. Neighbours are counted within 1.32 times the cation's usual distance to its three nearest anions, and their means are over the cations. The mean bond length averages each kind of bond's median. The formation energy is from the elements' crystals and molecules, whose runs had their own cutoff and k-meshes, with no correction. The electrons' responses are plain r²SCAN's. The spectrum is of independent electrons on a finer mesh, with the empty bands raised by HSE06's shift. Tauc's line is fitted where α is 30,000 to 200,000 per cm, and no gap is given where it ends well below the cells' lowest transitions. The index is at 633 nm, from ε∞ in a finite field, with that spectrum's dispersion.", "check_against_measurements": {"summary": "Against measurements on dense films and bulk glasses of oxides and oxynitrides, this method's mean error, and its root-mean-square error in a change, were: density 1% low and 5% (45 cases); Young's modulus 18% low and 21% (29 cases); index 1% high and 3% (34 cases); dielectric constant κ 3% low and 37% (76 cases); Tauc gap 13% low and 23% (31 cases, and 1 with no value). Over amorphous materials of all sorts, they were 1% high and 2% for 50 bond lengths, and 1% high and 13% for 53 coordination numbers. No formation energy or thermal conductivity was compared.", "properties": {"density": {"bar": "met", "least_change_taken_as_resolved": "12%"}, "Young's modulus": {"bar": "missed, with an error in a change of 21% (23% among films), against a bar of 11% and 64% for predicting no change", "least_change_taken_as_resolved": "26%"}, "refractive index": {"bar": "missed, with an error in a change of 4.1% among films, against a bar of 3.5% and 19% for predicting no change", "least_change_taken_as_resolved": "7%"}, "dielectric constant κ": {"bar": "missed, with an error in a change of 37% (45% among films), against a bar of 15% and 90% for predicting no change", "least_change_taken_as_resolved": "57%"}, "Tauc gap": {"bar": "missed, with an error in a change of 23%, against a bar of 9% and 39% for predicting no change", "least_change_taken_as_resolved": "26%"}, "mean bond length": {"bar": "missed, with an error in a change of 2.7% among films, against a bar of 2% and 22% for predicting no change", "least_change_taken_as_resolved": "4%"}, "mean coordination number": {"bar": "missed, with an error in a change of 13% (15% among films), against a bar of 10% and 69% for predicting no change", "least_change_taken_as_resolved": "17%"}}}, "atoms_in_the_cell": {"Al": 2, "B": 4, "O": 65, "Si": 28}, "density_g_per_cm3": 2.247, "youngs_modulus_gpa": 66.735, "mean_coordination": 3.912, "mean_bond_length_angstrom": 1.609, "formation_energy_ev_per_atom": -2.95, "static_dielectric_constant": 3.88, "refractive_index": 1.475, "tauc_gap_ev": 8.066, "bulk_modulus_gpa": 31.176, "shear_modulus_gpa": 29.187, "electronic_dielectric_constant": 2.152, "hse06_gap_between_levels_at_gamma_ev": 7.213, "failures": [], "structure_from_the_learned_potential": {"cubic_cell_side_angstrom": 11.306, "positions_angstrom": {"Al": [[7.847, 4.848, 5.141], [10.576, 4.349, 5.286]], "B": [[6.502, 3.2, 3.076], [7.507, 7.35, 0.605], [0.565, 8.452, 6.907], [0.496, 8.236, 9.622]], "O": [[10.737, 7.648, 10.254], [2.976, 1.842, 10.235], [8.224, 6.846, 10.874], [1.178, 1.404, 2.069], [0.577, 8.242, 8.254], [0.581, 0.748, 6.183], [5.151, 0.762, 0.131], [10.123, 1.836, 3.053], [5.048, 1.333, 4.647], [5.165, 10.13, 4.418], [7.735, 0.357, 1.045], [5.77, 10.159, 1.865], [9.615, 9.953, 1.901], [6.57, 7.618, 7.424], [1.07, 10.714, 3.867], [7.643, 9.517, 3.605], [2.01, 2.657, 5.263], [8.989, 6.803, 8.461], [6.14, 7.382, 0.547], [1.301, 5.288, 0.019], [9.815, 8.04, 3.821], [4.822, 4.238, 6.937], [4.843, 6.106, 5.024], [6.486, 3.334, 4.525], [10.961, 3.446, 1.068], [1.125, 9.554, 6.355], [7.393, 4.622, 6.789], [6.444, 3.028, 8.754], [9.083, 3.557, 4.669], [1.918, 2.322, 7.867], [8.154, 9.351, 8.482], [11.115, 3.321, 6.569], [4.069, 6.715, 7.417], [11.298, 7.53, 6.056], [5.382, 3.168, 2.355], [7.719, 2.932, 2.534], [8.768, 8.189, 6.221], [4.975, 0.815, 8.806], [8.174, 7.782, 1.714], [1.841, 10.289, 1.252], [3.018, 11.139, 5.564], [3.246, 10.638, 10.244], [7.856, 1.207, 4.484], [7.597, 0.589, 8.976], [6.57, 1.487, 6.738], [9.203, 10.42, 10.566], [9.51, 5.808, 5.364], [5.586, 7.915, 3.264], [3.778, 8.67, 0.496], [3.371, 0.246, 2.984], [0.573, 4.627, 4.2], [2.886, 4.286, 9.517], [4.861, 5.661, 2.429], [0.611, 3.113, 9.998], [6.635, 10.079, 10.62], [5.969, 5.576, 8.87], [10.329, 0.908, 0.666], [5.039, 7.992, 9.541], [3.053, 4.045, 3.386], [3.812, 6.274, 10.979], [2.577, 5.151, 5.8], [3.473, 4.015, 0.815], [1.475, 8.76, 10.412], [10.139, 5.107, 10.358], [7.144, 5.828, 3.891]], "Si": [[4.734, 7.584, 11.083], [9.545, 6.584, 9.983], [6.059, 9.429, 3.282], [6.387, 1.466, 8.348], [6.291, 11.019, 0.617], [8.127, 7.952, 7.68], [4.117, 0.048, 4.408], [8.841, 8.807, 2.77], [7.885, 10.429, 9.622], [1.416, 10.86, 5.471], [4.099, 0.694, 10.177], [2.043, 4.147, 4.622], [8.738, 2.316, 3.663], [2.875, 4.999, 10.981], [1.836, 11.292, 2.53], [2.09, 2.868, 9.357], [11.012, 1.949, 1.687], [4.054, 5.531, 6.297], [0.064, 4.262, 11.014], [4.153, 4.225, 2.248], [9.863, 7.416, 5.323], [6.205, 4.346, 7.83], [1.031, 2.279, 6.509], [2.554, 9.595, 11.267], [5.649, 6.373, 3.66], [6.482, 1.775, 5.184], [9.234, 11.048, 0.756], [5.383, 6.998, 8.33]]}}, "structure_relaxed_by_dft": {"cubic_cell_side_angstrom": 11.244, "positions_angstrom": {"Al": [[7.779, 4.795, 5.113], [10.497, 4.297, 5.269]], "B": [[6.474, 3.198, 3.026], [7.482, 7.311, 0.604], [0.564, 8.36, 6.858], [0.541, 8.193, 9.555]], "O": [[10.672, 7.608, 10.092], [2.981, 1.831, 10.19], [8.188, 6.847, 10.787], [1.224, 1.491, 2.044], [0.74, 8.296, 8.204], [0.528, 0.71, 6.179], [5.15, 0.763, 0.134], [10.072, 1.802, 3.025], [4.94, 1.397, 4.727], [5.204, 10.149, 4.452], [7.747, 0.372, 1.035], [5.782, 10.132, 1.896], [9.607, 9.891, 1.901], [6.475, 7.596, 7.335], [1.028, 10.733, 3.801], [7.648, 9.438, 3.624], [1.977, 2.577, 5.21], [8.891, 6.741, 8.355], [6.114, 7.336, 0.565], [1.271, 5.281, 11.226], [9.831, 7.964, 3.802], [4.779, 4.2, 6.937], [4.778, 6.061, 5.015], [6.447, 3.344, 4.486], [10.86, 3.46, 1.052], [0.992, 9.426, 6.145], [7.344, 4.601, 6.77], [6.419, 3.03, 8.76], [9.018, 3.486, 4.675], [1.933, 2.268, 7.819], [8.096, 9.29, 8.417], [11.064, 3.302, 6.561], [3.983, 6.669, 7.401], [11.196, 7.355, 6.138], [5.35, 3.138, 2.317], [7.7, 2.95, 2.496], [8.695, 8.148, 6.14], [4.972, 0.804, 8.743], [8.157, 7.722, 1.717], [1.836, 10.299, 1.225], [2.96, 11.022, 5.547], [3.254, 10.559, 10.164], [7.744, 1.176, 4.402], [7.589, 0.593, 8.958], [6.6, 1.522, 6.717], [9.195, 10.328, 10.503], [9.428, 5.74, 5.327], [5.521, 7.905, 3.291], [3.781, 8.651, 0.547], [3.38, 0.257, 2.985], [0.537, 4.548, 4.154], [2.872, 4.271, 9.434], [4.821, 5.637, 2.421], [0.611, 3.08, 9.939], [6.629, 10.003, 10.59], [5.921, 5.582, 8.845], [10.34, 0.892, 0.644], [5.0, 7.997, 9.496], [3.033, 3.995, 3.363], [3.776, 6.271, 10.906], [2.525, 5.064, 5.784], [3.434, 4.003, 0.79], [1.475, 8.669, 10.427], [10.059, 5.069, 10.242], [7.093, 5.82, 3.89]], "Si": [[4.716, 7.566, 11.041], [9.474, 6.548, 9.868], [6.06, 9.399, 3.313], [6.389, 1.475, 8.322], [6.295, 10.97, 0.633], [8.038, 7.908, 7.592], [4.086, 0.069, 4.432], [8.839, 8.739, 2.768], [7.867, 10.357, 9.573], [1.353, 10.789, 5.409], [4.101, 0.682, 10.115], [2.009, 4.077, 4.584], [8.683, 2.277, 3.629], [2.848, 4.993, 10.895], [1.848, 0.054, 2.499], [2.091, 2.839, 9.3], [10.971, 1.966, 1.667], [3.992, 5.477, 6.285], [0.041, 4.246, 10.925], [4.121, 4.2, 2.221], [9.809, 7.334, 5.303], [6.167, 4.337, 7.824], [1.016, 2.232, 6.484], [2.555, 9.55, 11.218], [5.594, 6.355, 3.661], [6.418, 1.791, 5.167], [9.238, 10.976, 0.745], [5.309, 6.99, 8.285]]}}, "run_times": ["melt and quench on the learned potential PET-MAD-S 1.6 (with VASP's single points, to correct its pressure), 6 runs (99 to 101 atoms): 3,811 to 7,491 s each on 4 vCPUs (AMD EPYC, Intel Xeon).", "r²SCAN+rVV10 relaxation in VASP, 6 runs (99 to 101 atoms): 210 to 999 s each on 16 vCPUs (AMD EPYC, Intel Xeon).", "r²SCAN response to a field in VASP, 4 runs (99 to 101 atoms): 1,143 to 1,663 s each on 16 vCPUs (AMD EPYC).", "r²SCAN response to a field in VASP (again, by damped steps, as the Born charges had missed their sum rule), 3 runs (99 to 101 atoms): 1,218 to 2,412 s each on 16 vCPUs (AMD EPYC, Intel Xeon).", "r²SCAN+rVV10 force constants in VASP, 4 runs (99 to 101 atoms): 699 to 860 s each on 16 vCPUs (AMD EPYC, Intel Xeon).", "r²SCAN+rVV10 elastic constants in VASP, 6 runs (99 to 101 atoms): 517 to 1,302 s each on 16 vCPUs (AMD EPYC, Intel Xeon).", "HSE06 levels in VASP, 4 runs (99 to 101 atoms): 117 to 181 s each on 16 vCPUs (AMD EPYC, Intel Xeon).", "r²SCAN optical spectrum in VASP, 4 runs (99 to 101 atoms): 416 to 718 s each on 16 vCPUs (AMD EPYC, Intel Xeon)."]}